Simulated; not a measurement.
{"fragment": "Si2H6", "formula": "Si2H6", "covered_by": "Si*, 14 in the cell, or 14.4 a nm²", "face": "CsCl-type RuSi(110)", "about": "Part of a network of reactions for the thermal atomic layer deposition of RuSi on itself. The slab was cut from the crystal at rev-vdW-DF2's lattice (a = 2.931 Å), and is 6.3 Å thick, with its lowest 50% of atoms held and Ru and Si outermost. In rev-vdW-DF2 it had the lowest surface energy of 8 endings of 5 low-index faces that aren't polar, each in its smallest cell, at chemical potentials midway between those of the film's equilibria with its two neighbouring solids. In rev-vdW-DF2's tests of this slab with Cl, CO and an adatom, a finer k-mesh than the energies' moved an energy of adsorption by up to 0.03 eV (1.5%), a wider cell (where the site was the same) by 0.02 eV (1.1%), and more held layers by 0.04 eV (2.2%), where the percentages are of those energies' mean size. The film is taken to be this form of the crystal, though it may grow in another, or be amorphous.", "method": "Plane-wave PAW DFT in our DFT code. rev-vdW-DF2 made the structures and vibrations, from starts that learned potentials proposed, and r²SCAN+rVV10, optB88-vdW and RPBE are single points on those structures. optB88-vdW is close kin to rev-vdW-DF2, so their agreement shows little. RPBE has no dispersion, so it binds large fragments too weakly, to the slab and to each other. A star marks what is adsorbed. Energies are electronic, with no zero-point energy unless they say so. PET-MAD ran with D3 dispersion. The slab is Ru32Si32, with its lowest 32 atoms held, in a cell of 0.97 nm² by 27.5 Å, with a dipole correction. Its k-mesh is 2×2 shifted for structures and 3×3 for energies, which are extrapolated from a Gaussian smearing of 0.2 eV. Each energy had a search for lower electronic states. rev-vdW-DF2's also tested for a magnet, and the other methods have spin only where it found one. In a bond or a structure the slab's atoms are marked (s) and the layer's (l), and z is from the slab's highest atom under the layer alone. Atoms count as bonded within 1.22 times the sum of their covalent radii plus 0.1 Å, and hollows of different stacking aren't told apart. Wavenumbers are with the slab held still, so by the reduced mass the stretch of a bond to one of its atoms is too low, by up to about half where that atom is much the lighter. The layer is held still too, so the stretch of a heavy atom's bond to one of its light atoms can be several times too low. The layer serves as the surface. Its atoms stay near their places in the lowest arrangement found in which all touch the slab, and none of the slab's moves by over about 1.8 Å. Each energy is taken against that layer alone. Whatever the equation names is added to the whole layer. Whether such a layer would form, or last at a process's temperature, isn't tested here.", "the_layer_alone_in_rev-vdW-DF2": {"copies_by_their_bonds": {"Si to 1 Ru and 1 Si": 10, "Si to 2 Ru and 1 Si": 4}, "contacts_of_bonding_length_between_copies": {"Si–Si": 22}}, "known_errors": ["Against 9 binding energies of H, O and small molecules on Ru, Rh and Ir, derived from measurements, the mean absolute error was 0.33 eV (29% of the mean size) in rev-vdW-DF2, 0.49 (43%) in r²SCAN+rVV10, 0.33 (29%) in optB88-vdW and 0.29 (25%) in RPBE. In rev-vdW-DF2, all of them were too strong. RPBE's error is mostly that of NH₃ and two alkanes, which it binds too weakly or not at all. In rev-vdW-DF2, 7 differences between them of over 0.2 eV (0.61 on average) were 25% off, and 100% had the right sign. So rev-vdW-DF2 missed our pass mark (0.2 eV and 25%, with differences under 50% off and 85% right in sign). Trends between faces are barely tested. No measured case had a halogen, a precursor or a large ligand, or was on Mo or a compound.", "That check is of clean faces. Among spectators only two values were checked, water's binding among O on Ru and CO's barrier to burning among O on Rh (with 0.44 of a layer, against the measured 0.5), and the mean absolute error was 0.18 eV (20% of the mean size) in rev-vdW-DF2, 0.33 (37%) in r²SCAN+rVV10, 0.18 (21%) in optB88-vdW and 0.27 (30%) in RPBE. These are too few for a pass.", "A lower arrangement may exist. A fragment that is no step's reactant has seldom had such a start.", "Of 161 random states and tops on covered faces, a search twice as long from another seed found one lower by over 0.1 eV for 29 (18%), by 1.12 eV at most, and only a higher one for 25. It found one for 1 of the 2 that had none.", "In 14 random cases with no spin in the narrower cells, VASP's r²SCAN+rVV10 gave the saddles' heights over their two ends within 0.008 eV of this program's on average (1.0% of their mean size), and 0.04 eV at worst."], "search": "The learned potential PET-MAD relaxed 40 starts, and then 16 changes to the lowest. The starts brought the free molecule down onto the layer, so a lower form may lie behind a barrier. Another learned potential relaxed the lowest again, with more starts. DFT relaxed 5 of the proposed structures.", "reaction": "Si2H6(g) → Si2H6*", "its_energy_eV": {"covered": {"rev-vdW-DF2": -0.37, "r²SCAN+rVV10": -0.35, "optB88-vdW": -0.46, "RPBE": 0.2, "range": "0.66 eV, 191% of their mean size (0.11 eV without RPBE)", "signs": "differ, but only by RPBE's"}}, "in_rev-vdW-DF2": {"bonded": "no bond to the slab", "bonded_on_the_clean_face": "Si to 2 Ru (×2); H to 1 Ru (×2)", "bonds_to_the_slab_Å": "none, and the nearest contact is 3.13 Å", "own_bonds_Å": {"Si1–H2": 1.5, "Si1–H3": 1.5, "Si1–H4": 1.5, "Si1–Si5": 2.35, "Si5–H6": 1.5, "Si5–H7": 1.5, "Si5–H8": 1.5}, "bader_charge_e": -0.04, "bader_charges_e": {"Si1": 1.93, "H2": -0.66, "H3": -0.65, "H4": -0.65, "Si5": 1.93, "H6": -0.66, "H7": -0.65, "H8": -0.65}, "work_function_eV": {"the_layer_alone": 4.31, "with_it": 4.33}, "wavenumbers_cm-1": "32 37 43 61 81 150 155 372 393 417 589 601 804 884 899 905 916 919 2128 2136 2139 2140 2147 2152", "structure_Å": "Si1 0.00 0.00 5.89; H2 1.02 -0.45 4.90; H3 0.60 -0.11 7.25; H4 -0.31 1.44 5.63; Si5 -1.95 -1.30 5.79; H6 -2.93 -0.77 4.79; H7 -2.61 -1.30 7.13; H8 -1.62 -2.72 5.42"}, "notes": ["Si2H6* is bound differently on the clean face (Si to 2 Ru (×2); H to 1 Ru (×2)), so the two faces' values are of unlike states."], "doubts": ["Some of these results are doubtful; see the notes after them."], "notes_on_the_results": {"doubts": ["On PET-MAD 32 of 40 starts of Si2H6* on the clean face broke up, so it may split as it lands. Its state is only the lowest that stayed whole."]}, "run_times": ["a search for a fragment's layers with the learned potential PET-MAD (84 atoms): 1,604 s on 16 vCPUs (AMD EPYC).", "anneals by molecular dynamics, and relaxations with a learned potential, and not DFT (78 atoms): 102 s on one shared H100.", "relaxations with a learned potential, and not DFT, 2 runs (78 to 86 atoms): 2 to 10 s each on one shared H100.", "rev-vdW-DF2 relaxation of a slab in our DFT code, 9 runs (78 to 86 atoms): 53 to 783 s each on 16 vCPUs (AMD EPYC, Intel Xeon).", "rev-vdW-DF2 single point on a slab in our DFT code, with a search for lower electronic states, 4 runs (78 to 86 atoms): 35 to 415 s each on 16 vCPUs (AMD EPYC, Intel Xeon).", "a search for a fragment's poses with the learned potential PET-MAD (86 atoms): 176 s on 16 vCPUs (Intel Xeon).", "r²SCAN+rVV10 single point on a slab in our DFT code, with a search for lower electronic states, 2 runs (78 to 86 atoms): 110 to 134 s each on 16 vCPUs (AMD EPYC, Intel Xeon).", "optB88-vdW single point on a slab in our DFT code, with a search for lower electronic states, 2 runs (78 to 86 atoms): 30 to 42 s each on 16 vCPUs (AMD EPYC).", "RPBE single point on a slab in our DFT code, with a search for lower electronic states, 2 runs (78 to 86 atoms): 28 to 29 s each on 16 vCPUs (AMD EPYC).", "rev-vdW-DF2 force constants of an adsorbate by finite differences in our DFT code, 2 runs (86 atoms): 217 to 283 s each on 16 vCPUs (AMD EPYC)."]}